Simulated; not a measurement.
{"material": "LaAl₀.₂₅Y₀.₇₅O₃/LaSc₀.₂₅In₀.₇₅O₃ on LaSc₀.₂₅In₀.₇₅O₃(001)", "family": "junctions of perovskite oxides", "design": {"substrate": "LaSc0.25In0.75O3", "face": "001", "first": "LaAl0.25Y0.75O3", "second": "LaSc0.25In0.75O3"}, "junction": "LaAl₀.₂₅Y₀.₇₅O₃/LaSc₀.₂₅In₀.₇₅O₃ on LaSc₀.₂₅In₀.₇₅O₃(001)", "structure": "perovskite", "substrate": "LaSc₀.₂₅In₀.₇₅O₃", "face": "(001)", "method": {"program": "dft", "version": "0.2.0 for most permittivities and relaxations of superlattices", "settings": "PAW at 520 eV. Each layer is relaxed in r²SCAN as a strained bulk crystal. Its band edges are those of a dielectric-dependent hybrid, which is PBE0 with its share of exact exchange set once to the inverse of the layer's electronic permittivity in r²SCAN. r²SCAN adds the shifts from a finer k-mesh and from spin–orbit coupling. The potentials at the atoms of an r²SCAN superlattice line up the two layers, whose middles are held while the interfaces relax, and the barriers are the mean of its two interfaces'."}, "check_against_measurements": {"summary": "The barrier for holes was compared with five measured junctions (Schafranek et al., 2011; Treske et al., 2015; Baniecki et al., 2017; Kim et al., 2019; Hoffmann et al., 2026), which are too few for a verdict. Two of the five are photoemission values that their authors think 0.3 and 0.4 eV too small, and two more junctions were left out since laboratories disagree. Its mean error was 0.58 eV in a value, more than the measured values' mean size of 0.34 eV, and 0.43 eV in a change between two junctions, which beats predicting no change (0.73 eV) only through one of the five. Two barriers calculated as 1.1 eV were measured as 0.16 and 0.30 eV, and one calculated as −0.54 eV as 0.15 eV. HSE06, which hadn't been chosen beforehand, did better on the same five, with 0.37 eV in a value and 0.16 eV in a change. The barrier for electrons did worse than predicting no change, with a mean error of 1.2 eV on six junctions, whose values were derived from valence offsets and gaps, or from tunnelling fits that their authors call underestimates (Kim et al., 2017 and 2019; Cho et al., 2021). Alloys and the gaps are unchecked.", "properties": {"barrier for holes": {"bar": "missed, with too few cases, an error in a change of 0.43 eV, against a bar of 0.35 and 0.73 for predicting no change, and an error in a value of 0.58 eV, against a bar of 0.17", "least_change_taken_as_resolved": "0.75 eV"}}, "failed": {"barrier for electrons": "an error in a change of 0.83 eV, against a bar of 0.13 and 0.27 for predicting no change"}}, "warnings": "An alloy is one small ordered cell, the interfaces are undoped, and the atoms don't vibrate. Whether a layer could be grown, or would relax its strain, separate or take another structure, is untested. Each bulk layer keeps a centre of inversion, so a ferroelectric is calculated unpolarised. The superlattice's free planes can polarise. In five junctions with a titanate, barring their moves in the plane changed the r²SCAN line-up by up to 0.05 eV. Relaxed in the DFT code's r²SCAN, eleven alloys' lattice constants lay from 0.1% below to 0.8% above the interpolated ones, so an alloy's strains can be out by that much. Two B cations in equal amounts are in rock-salt order, whose gap may be far from a random alloy's. The layers share an AO plane at one interface and a BO₂ plane at the other, and the barriers are the mean of the two. Those planes leave no charge even where the cations' valences differ, so any electron gas is left out.", "definitions": "The barrier for electrons is the second layer's conduction edge less the first's, and that for holes is the first's valence edge less the second's. Of the four methods, the last is the result, and the only one that the check against measurements speaks of. The substrate only sets the lattice in the plane. Strain is positive under tension, against a lattice that in an alloy is interpolated linearly between calculated ones.", "barriers_from_the_first_layer_into_the_second_eV": {"r²SCAN": {"electrons": -0.695, "holes": 0.05}, "HSE06": {"electrons": -1.014, "holes": -0.038}, "dielectric-dependent hybrid": {"electrons": -1.075, "holes": -0.097}, "that hybrid with spin–orbit coupling": {"electrons": -1.078, "holes": -0.096}}, "calculated_alignment": "between straddling and staggered, as one barrier is under 0.1 eV", "layers": [{"material": "LaAl₀.₂₅Y₀.₇₅O₃", "is_an_ordered_model_of_an_alloy": true, "strains_along_the_cell_vectors_in_the_plane_percent": [-0.5, -0.5], "principal_strains_in_the_plane_percent": [-0.5, -0.5], "strain_along_the_growth_percent": 1.95, "mean_bonds_A": {"Al–O": 1.996, "Y–O": 2.242}, "mean_B_O_B_angles_degrees": {"in the plane": 144.6, "across the plane": 143.3}, "electronic_permittivity_r2scan": 4.29, "share_of_exact_exchange": 0.233, "orbitals_of_the_edges_r2scan": {"valence": {"O 2p": 0.931, "Y 4d": 0.006, "La 5p": 0.017, "La 5d": 0.022, "La 4f": 0.016}, "conduction": {"O 2s": 0.009, "O 2p": 0.06, "Al 3p": 0.006, "Y 4d": 0.28, "La 5d": 0.25, "La 4f": 0.394}}, "gap_eV": {"r²SCAN": 4.752, "HSE06": 6.01, "dielectric-dependent hybrid": 6.605, "that hybrid with spin–orbit coupling": 6.608}, "structure_before_relaxing_A": {"symbols": ["O", "O", "O", "O", "O", "O", "O", "O", "O", "O", "O", "O", "Al", "Y", "Y", "Y", "La", "La", "La", "La"], "cell": [[5.812, 0.0, 0.0], [0.0, 5.812, 0.0], [0.0, 0.0, 8.284704]], "positions": [[1.3077, 1.5983, -0.207128], [4.2137, 1.3077, 0.207128], [1.5983, 4.5043, -0.207128], [4.5043, 4.2137, 0.207128], [0.290585, 0.0, 2.071176], [2.615415, 2.906, 2.071176], [1.3077, 1.5983, 4.34948], [4.2137, 1.3077, 3.935224], [1.5983, 4.5043, 4.34948], [4.5043, 4.2137, 3.935224], [-0.290585, 0.0, 6.213528], [3.196585, 2.906, 6.213528], [0.0, 0.0, 0.0], [2.906, 2.906, 0.0], [0.0, 0.0, 4.142352], [2.906, 2.906, 4.142352], [2.906, 0.0, 2.071176], [0.0, 2.906, 2.071176], [2.906, 0.0, 6.213528], [0.0, 2.906, 6.213528]]}, "structure_after_relaxing_A": {"symbols": ["O", "O", "O", "O", "O", "O", "O", "O", "O", "O", "O", "O", "Al", "Y", "Y", "Y", "La", "La", "La", "La"], "cell": [[5.812, 0.0, 0.0], [0.0, 5.812, 0.0], [0.05242, -0.074436, 8.420916]], "positions": [[1.16975, 1.50779, 8.000199], [4.271073, 1.129506, 0.417773], [1.593347, 4.608058, 8.003143], [4.694669, 4.229774, 0.420717], [0.641427, 0.206716, 1.934889], [2.243863, 3.150079, 2.091393], [1.140535, 1.748886, 4.827353], [4.049558, 1.080509, 3.556011], [1.814861, 4.657055, 4.864905], [4.723884, 3.988678, 3.593563], [5.222992, -0.281153, 6.486027], [3.620557, 2.587484, 6.329523], [0.0, -0.0, -0.0], [2.906, 2.906, -0.0], [0.02621, -0.037218, 4.210458], [2.93221, 2.868782, 4.210458], [3.00973, -0.241569, 1.979342], [-0.056698, 2.614667, 1.976654], [2.854689, 0.167133, 6.441574], [0.109118, 3.122897, 6.444263]]}}, {"material": "LaSc₀.₂₅In₀.₇₅O₃", "is_an_ordered_model_of_an_alloy": true, "strains_along_the_cell_vectors_in_the_plane_percent": [0.0, 0.0], "principal_strains_in_the_plane_percent": [0.0, 0.0], "strain_along_the_growth_percent": -0.02, "mean_bonds_A": {"In–O": 2.166, "Sc–O": 2.113}, "mean_B_O_B_angles_degrees": {"in the plane": 146.2, "across the plane": 143.6}, "electronic_permittivity_r2scan": 4.49, "share_of_exact_exchange": 0.222, "orbitals_of_the_edges_r2scan": {"valence": {"O 2p": 0.926, "In 4d": 0.055, "La 5d": 0.008, "La 4f": 0.008}, "conduction": {"O 2s": 0.233, "O 2p": 0.151, "In 5s": 0.308, "Sc 4s": 0.016, "La 5s": 0.021, "La 6s": 0.223, "La 5d": 0.009, "La 4f": 0.03}}, "gap_eV": {"r²SCAN": 4.107, "HSE06": 4.959, "dielectric-dependent hybrid": 5.433, "that hybrid with spin–orbit coupling": 5.433}, "structure_before_relaxing_A": {"symbols": ["O", "O", "O", "O", "O", "O", "O", "O", "O", "O", "O", "O", "In", "In", "In", "Sc", "La", "La", "La", "La"], "cell": [[5.812, 0.0, 0.0], [0.0, 5.812, 0.0], [0.0, 0.0, 8.22]], "positions": [[1.3077, 1.5983, -0.205485], [4.2137, 1.3077, 0.205485], [1.5983, 4.5043, -0.205485], [4.5043, 4.2137, 0.205485], [0.290621, 0.0, 2.055], [2.615379, 2.906, 2.055], [1.3077, 1.5983, 4.315485], [4.2137, 1.3077, 3.904515], [1.5983, 4.5043, 4.315485], [4.5043, 4.2137, 3.904515], [-0.290621, 0.0, 6.165], [3.196621, 2.906, 6.165], [0.0, 0.0, 0.0], [2.906, 2.906, 0.0], [0.0, 0.0, 4.11], [2.906, 2.906, 4.11], [2.906, 0.0, 2.055], [0.0, 2.906, 2.055], [2.906, 0.0, 6.165], [0.0, 2.906, 6.165]]}, "structure_after_relaxing_A": {"symbols": ["O", "O", "O", "O", "O", "O", "O", "O", "O", "O", "O", "O", "In", "In", "In", "Sc", "La", "La", "La", "La"], "cell": [[5.812, 0.0, 0.0], [0.0, 5.812, 0.0], [0.000669, -0.008532, 8.218072]], "positions": [[1.156881, 1.740606, 7.717512], [4.061783, 1.157827, 0.488512], [1.750886, 4.645641, 7.729559], [4.655788, 4.062862, 0.500559], [0.645587, 0.23479, 2.057434], [2.283894, 3.131298, 2.093549], [1.205578, 1.747999, 4.56171], [4.062163, 1.196818, 3.643322], [1.750505, 4.60665, 4.57475], [4.607091, 4.055469, 3.656362], [5.167081, -0.243322, 6.160637], [3.528775, 2.67217, 6.124522], [-0.0, 0.0, -0.0], [2.906, 2.906, -0.0], [0.000334, -0.004266, 4.109036], [2.906334, 2.901734, 4.109036], [2.982206, -0.268828, 2.069669], [-0.061891, 2.641555, 2.076787], [2.830462, 0.260296, 6.148403], [0.06256, 3.161913, 6.141285]]}}], "superlattice": {"thicknesses_A": {"LaAl₀.₂₅Y₀.₇₅O₃": 23.2, "LaSc₀.₂₅In₀.₇₅O₃": 26.7}, "atoms_held": [1, 3, 6, 8, 11, 14, 17, 20, 23, 26, 29, 31, 34, 36, 39, 42, 45, 48, 51, 53, 56, 59, 63, 66, 70, 73, 76, 79, 82, 85, 89, 92, 95, 98, 102, 105, 108, 111, 115, 118], "structure_before_relaxing_A": {"symbols": ["O", "O", "O", "O", "O", "O", "O", "O", "O", "O", "O", "O", "O", "O", "O", "O", "O", "O", "O", "O", "O", "O", "O", "O", "O", "O", "O", "O", "O", "O", "O", "O", "O", "Al", "Al", "Al", "Y", "Y", "Y", "Y", "Y", "Y", "Y", "Y", "La", "La", "La", "La", "La", "La", "La", "La", "La", "La", "La", "O", "O", "O", "O", "O", "O", "O", "O", "O", "O", "O", "O", "O", "O", "O", "O", "O", "O", "O", "O", "O", "O", "O", "O", "O", "O", "O", "O", "O", "O", "O", "O", "O", "O", "O", "O", "O", "O", "O", "In", "In", "In", "In", "In", "In", "In", "In", "In", "In", "Sc", "Sc", "Sc", "La", "La", "La", "La", "La", "La", "La", "La", "La", "La", "La", "La", "La"], "cell": [[5.812, 0.0, 0.0], [0.0, 5.812, 0.0], [0.146329, -0.232428, 49.866253]], "positions": [[1.26366, 1.349798, 49.445536], [1.16975, 1.50779, 8.000199], [1.22217, 1.433354, 16.421115], [4.323493, 1.05507, 8.838689], [4.375913, 0.980634, 17.259605], [1.687257, 4.450066, 49.44848], [1.593347, 4.608058, 8.003143], [1.645767, 4.533622, 16.424059], [4.747089, 4.155338, 8.841633], [4.799509, 4.080902, 17.262549], [0.641427, 0.206716, 1.934889], [0.693847, 0.13228, 10.355805], [0.746267, 0.057844, 18.776721], [2.243863, 3.150079, 2.091393], [2.296283, 3.075643, 10.512309], [2.348703, 3.001207, 18.933225], [1.140535, 1.748886, 4.827353], [1.192955, 1.67445, 13.248269], [1.245375, 1.600014, 21.669185], [4.049558, 1.080509, 3.556011], [4.101978, 1.006073, 11.976927], [4.154398, 0.931637, 20.397843], [1.814861, 4.657055, 4.864905], [1.867281, 4.582619, 13.285821], [1.919701, 4.508183, 21.706737], [4.723884, 3.988678, 3.593563], [4.776304, 3.914242, 12.014479], [4.828724, 3.839806, 20.435395], [5.222992, 5.530847, 6.486027], [5.275412, 5.456411, 14.906943], [3.620557, 2.587484, 6.329523], [3.672977, 2.513048, 14.750439], [3.725397, 2.438612, 23.171355], [0.0, 0.0, -0.0], [0.05242, 5.737564, 8.420916], [0.10484, 5.663128, 16.841832], [2.95842, 2.831564, 8.420916], [3.01084, 2.757128, 16.841832], [0.02621, 5.774782, 4.210458], [0.07863, 5.700346, 12.631374], [0.13105, 5.62591, 21.05229], [2.93221, 2.868782, 4.210458], [2.98463, 2.794346, 12.631374], [3.03705, 2.71991, 21.05229], [3.00973, 5.570431, 1.979342], [3.06215, 5.495995, 10.400258], [3.11457, 5.421559, 18.821174], [5.755302, 2.614667, 1.976654], [5.807722, 2.540231, 10.39757], [5.860142, 2.465795, 18.818486], [2.854689, 0.167133, 6.441574], [2.907109, 0.092697, 14.86249], [0.109118, 3.122897, 6.444263], [0.161538, 3.048461, 14.865179], [0.213958, 2.974025, 23.286095], [1.300534, 1.542306, 24.711477], [1.301203, 1.533774, 32.929549], [1.301872, 1.525242, 41.147621], [4.206105, 0.950995, 25.700549], [4.206774, 0.942463, 33.918621], [4.207443, 0.933931, 42.136693], [4.061783, 1.157827, 0.488512], [1.894539, 4.447341, 24.723524], [1.895208, 4.438809, 32.941596], [1.895877, 4.430277, 41.159668], [4.80011, 3.85603, 25.712596], [4.800779, 3.847498, 33.930668], [4.801448, 3.838966, 42.14874], [4.655788, 4.062862, 0.500559], [0.789909, 0.027958, 27.269471], [0.790578, 0.019426, 35.487543], [0.791247, 0.010894, 43.705615], [2.428216, 2.924466, 27.305586], [2.428885, 2.915934, 35.523658], [2.429554, 2.907402, 43.74173], [1.3499, 1.541167, 29.773747], [1.350569, 1.532635, 37.991819], [1.351238, 1.524103, 46.209891], [4.206485, 0.989986, 28.855359], [4.207154, 0.981454, 37.073431], [4.207823, 0.972922, 45.291503], [1.894827, 4.399818, 29.786787], [1.895496, 4.391286, 38.004859], [1.896165, 4.382754, 46.222931], [4.751413, 3.848637, 28.868399], [4.752082, 3.840105, 37.086471], [4.752751, 3.831573, 45.304543], [5.310734, 5.370378, 23.154602], [5.311403, 5.361846, 31.372674], [5.312072, 5.353314, 39.590746], [5.312741, 5.344782, 47.808818], [3.673097, 2.465338, 31.336559], [3.673766, 2.456806, 39.554631], [3.674435, 2.448274, 47.772703], [0.144322, 5.605168, 25.212037], [0.144991, 5.596636, 33.430109], [0.14566, 5.588104, 41.648181], [3.050322, 2.699168, 25.212037], [3.050991, 2.690636, 33.430109], [3.05166, 2.682104, 41.648181], [2.906, 2.906, 0.0], [0.144656, 5.600902, 29.321073], [0.145325, 5.59237, 37.539145], [0.145994, 5.583838, 45.757217], [3.050656, 2.694902, 29.321073], [3.051325, 2.68637, 37.539145], [3.051994, 2.677838, 45.757217], [3.126528, 5.33634, 27.281706], [3.127197, 5.327808, 35.499778], [3.127866, 5.319276, 43.71785], [0.082431, 2.434723, 27.288824], [5.8951, 2.426191, 35.506896], [5.895769, 2.417659, 43.724968], [2.974115, 0.061996, 23.142368], [2.974784, 0.053464, 31.36044], [2.975453, 0.044932, 39.578512], [2.976122, 0.0364, 47.796584], [0.206882, 2.955081, 31.353322], [0.207551, 2.946549, 39.571394], [0.20822, 2.938017, 47.789466]]}, "structure_after_relaxing_A": {"symbols": ["O", "O", "O", "O", "O", "O", "O", "O", "O", "O", "O", "O", "O", "O", "O", "O", "O", "O", "O", "O", "O", "O", "O", "O", "O", "O", "O", "O", "O", "O", "O", "O", "O", "Al", "Al", "Al", "Y", "Y", "Y", "Y", "Y", "Y", "Y", "Y", "La", "La", "La", "La", "La", "La", "La", "La", "La", "La", "La", "O", "O", "O", "O", "O", "O", "O", "O", "O", "O", "O", "O", "O", "O", "O", "O", "O", "O", "O", "O", "O", "O", "O", "O", "O", "O", "O", "O", "O", "O", "O", "O", "O", "O", "O", "O", "O", "O", "O", "In", "In", "In", "In", "In", "In", "In", "In", "In", "In", "Sc", "Sc", "Sc", "La", "La", "La", "La", "La", "La", "La", "La", "La", "La", "La", "La", "La"], "cell": [[5.812, 0.0, 0.0], [0.0, 5.812, 0.0], [0.146329, -0.232428, 49.866253]], "positions": [[1.298251, 1.362601, 49.408902], [1.16975, 1.50779, 8.000199], [1.219124, 1.438012, 16.411018], [4.323493, 1.05507, 8.838689], [4.367928, 0.979598, 17.238645], [1.718428, 4.433158, 49.425534], [1.593347, 4.608058, 8.003143], [1.644408, 4.532787, 16.41669], [4.747089, 4.155338, 8.841633], [4.794262, 4.081729, 17.240982], [0.606859, 0.19199, 1.863594], [0.693847, 0.13228, 10.355805], [0.738527, 0.053036, 18.735553], [2.284101, 3.120244, 1.998629], [2.296283, 3.075643, 10.512309], [2.346672, 3.002962, 18.92618], [1.151058, 1.73018, 4.807762], [1.192955, 1.67445, 13.248269], [1.266963, 1.574615, 21.646789], [4.034012, 1.060004, 3.502516], [4.101978, 1.006073, 11.976927], [4.14611, 0.939122, 20.371386], [1.802042, 4.637953, 4.829609], [1.867281, 4.582619, 13.285821], [1.895996, 4.498168, 21.669486], [4.741476, 3.964117, 3.554292], [4.776304, 3.914242, 12.014479], [4.8279, 3.832581, 20.380794], [5.214999, 5.524868, 6.458375], [5.275412, 5.456411, 14.906943], [3.612195, 2.586252, 6.304539], [3.672977, 2.513048, 14.750439], [3.732915, 2.441309, 23.196176], [0.040311, 0.008148, -0.02432], [0.05242, 5.737564, 8.420916], [0.099059, 5.66293, 16.820948], [2.95842, 2.831564, 8.420916], [3.008506, 2.75742, 16.833401], [0.015451, 5.771895, 4.171509], [0.07863, 5.700346, 12.631374], [0.128993, 5.622966, 20.973345], [2.935634, 2.857958, 4.162853], [2.98463, 2.794346, 12.631374], [3.05022, 2.73573, 21.049683], [3.012032, 5.565948, 1.883018], [3.06215, 5.495995, 10.400258], [3.10808, 5.425487, 18.797419], [5.740792, 2.627953, 1.89475], [5.807722, 2.540231, 10.39757], [5.863542, 2.473562, 18.782672], [2.838359, 0.163211, 6.413444], [2.907109, 0.092697, 14.86249], [0.109393, 3.118017, 6.42087], [0.161538, 3.048461, 14.865179], [0.236461, 2.981963, 23.224369], [1.298892, 1.529113, 24.781596], [1.301203, 1.533774, 32.929549], [1.306613, 1.526842, 41.158472], [4.192961, 0.946222, 25.763868], [4.206774, 0.942463, 33.918621], [4.21177, 0.951848, 42.182897], [4.257109, 1.154712, 0.349714], [1.862313, 4.428257, 24.782908], [1.895208, 4.438809, 32.941596], [1.890798, 4.434222, 41.171124], [4.785644, 3.858268, 25.772699], [4.800779, 3.847498, 33.930668], [4.7941, 3.854817, 42.196871], [4.669781, 4.216186, 0.367057], [0.771124, 0.018664, 27.294338], [0.790578, 0.019426, 35.487543], [0.778944, 0.025059, 43.756625], [2.425272, 2.916152, 27.342034], [2.428885, 2.915934, 35.523658], [2.433221, 2.921338, 43.779052], [1.341927, 1.538884, 29.78552], [1.350569, 1.532635, 37.991819], [1.320543, 1.571052, 46.238797], [4.192999, 0.97731, 28.896793], [4.207154, 0.981454, 37.073431], [4.188198, 0.968961, 45.381849], [1.894189, 4.399466, 29.79849], [1.895496, 4.391286, 38.004859], [1.911266, 4.419741, 46.26733], [4.752156, 3.83424, 28.908895], [4.752082, 3.840105, 37.086471], [4.761071, 3.846064, 45.405534], [5.244838, 5.342501, 23.157037], [5.3089, 5.360203, 31.385926], [5.312072, 5.353314, 39.590746], [5.400319, 5.411039, 47.980555], [3.670148, 2.464187, 31.352074], [3.673766, 2.456806, 39.554631], [3.617288, 2.490509, 47.811183], [0.101591, 5.602673, 25.231912], [0.144991, 5.596636, 33.430109], [0.144187, 5.596846, 41.676526], [3.058529, 2.696232, 25.26367], [3.050991, 2.690636, 33.430109], [3.052224, 2.691856, 41.667612], [2.888743, 2.90733, -0.02907], [0.137569, 5.594485, 29.340927], [0.145325, 5.59237, 37.539145], [0.149335, 5.607432, 45.852239], [3.047883, 2.689599, 29.346745], [3.051325, 2.68637, 37.539145], [3.02834, 2.689697, 45.797518], [3.102697, 5.330579, 27.330429], [3.127197, 5.327808, 35.499778], [3.121329, 5.3386, 43.767372], [0.084264, 2.424408, 27.328514], [5.8951, 2.426191, 35.506896], [5.891055, 2.431766, 43.786605], [2.931748, 0.07575, 23.23631], [2.975106, 0.053531, 31.370098], [2.975453, 0.044932, 39.578512], [3.009871, 0.010671, 47.862779], [0.2009, 2.954821, 31.363367], [0.207551, 2.946549, 39.571394], [0.188786, 2.95094, 47.875582]]}}, "run_times": ["r²SCAN relaxation of a strained layer in the DFT code, 4 runs (20 atoms): 47 to 96 s each on 16 vCPUs (AMD EPYC, Intel Xeon).", "r²SCAN bands and permittivity of a strained layer in the DFT code, 2 runs (20 atoms): 158 to 172 s each on 16 vCPUs (Intel Xeon).", "r²SCAN, HSE06, dielectric-dependent hybrid and spin–orbit levels of a strained layer in the DFT code, 2 runs (20 atoms): 202 to 422 s each on 16 vCPUs (AMD EPYC, Intel Xeon).", "r²SCAN relaxation of the superlattice (120 atoms): 521 s on 16 vCPUs (Intel Xeon)."]}